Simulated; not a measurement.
{"material": "P6₃/mmc Zr(10-11) on P4/mbm Mo₃B₂(100)", "family": "joints between two conductors", "design": {"substrate": "Mo3B2", "film": "Zr", "fit": 1}, "method": "One abrupt interface between two stoichiometric slabs in vacuum, at 0 K, with the film strained to the substrate. Indices are on the axes of each space group's standard setting. Each crystal was relaxed beforehand in r²SCAN+rVV10 in VASP. The learned potential PET-MAD ranked its faces and endings, and with D3 chose the arrangement, and but for magnetic metals and some other magnets set the film's thinning and inner displacements and each slab's far face, which DFT holds as they are. r²SCAN+rVV10 in our DFT code (PAW, 480 eV, dipole correction) relaxed up to 6 Å on each side of the interface, and the same atoms of each slab alone, for up to three pairs of endings. The values are those of the pair with the highest work of separation less the cost of its two cuts, which is the potential's less what the bare slabs gain in DFT.", "check_against_measurements": {"summary": "The works were compared with published values for 30 pairs. The 6 pairs of solid elements, whose values rest on estimated surface energies, were 0.27 J/m² off (root mean square), but the 24 of a metal on a carbide, nitride or boride, mostly measured as liquid drops and then raised by 28% (the median by which the solid metals' calculated surface energies exceed their liquids' measured surface tensions), were 1.3 J/m² too high on average, and their differences hardly beat predicting none (1.15 against 1.26 J/m²). The work functions of 41 faces, nearly all of elements, were 0.31 eV off, and 0.11 eV too low on average. Works between other compounds, and the distance, are unchecked. About a fifth of the library was added after this comparison: most of its magnets, ordered alloys and semimetals, every crystal of over 24 atoms, and those with Pr, Nd or a noble gas.", "properties": {"work of separation": {"bar": "missed, with an error in a change of 1.18 J/m², against a bar of 0.45 and 1.44 for predicting no change", "least_change_taken_as_resolved": "1.45 J/m²"}, "contact potential": {"bar": "missed, with an error in a change of 0.41 eV, against a bar of 0.30 and 0.82 for predicting no change", "least_change_taken_as_resolved": "0.45 eV"}}}, "warnings": ["Nothing tests how far the two crystals would react in time, or whether this interface could be grown. Other faces, endings or oxygen contents can give very different values."], "substrate": {"formula": "Mo3B2", "space_group": "P4/mbm", "lattice_lengths_A": [6.01, 6.01, 3.142], "face": "(100)", "cells_in_the_ending": 1, "outer_planes_before_relaxing": "Mo, B at 0.4 Å, Mo at 1.0 Å, B at 1.7 Å", "on_the_relaxed_bare_face": "each element's outermost atom lies at a depth of 0.0 Å for Mo and 0.3 Å for B", "bare_work_function_eV": 4.56}, "film": {"formula": "Zr", "space_group": "P6_3/mmc", "lattice_lengths_A": [3.236, 3.236, 5.14], "face": "(10-11)", "cells_in_the_ending": 1, "outer_planes_before_relaxing": "Zr, Zr at 0.4 Å, Zr at 2.5 Å, Zr at 2.9 Å", "note": "The lattice lengths are the unstrained crystal's, and the bare levels the strained film's.", "bare_work_function_eV": 4.0}, "fit": "2 cells of Zr(10-11) on 2 of Mo₃B₂(100), with [1-210] along [001], in 37.8 Å² and 60 atoms; the film is strained by +2.7% and −2.9% in the plane and −0.1% along its normal", "values": {"work_of_separation_J_per_m2": 5.22, "shortest_distance_across_A": 2.51, "contact_potential_eV": -0.56}, "standard_errors": {"work_of_separation_J_per_m2": 0.11, "contact_potential_eV": 0.36, "shortest_distance_across_A": 0.09}, "definitions": {"work_of_separation_J_per_m2": "The energy to part the interface into two relaxed slabs, with the film still strained.", "shortest_distance_across_A": "The shortest distance between an atom of the substrate and one of the film.", "contact_potential_eV": "The film's work function less the substrate's, on the bare faces that join.", "standard_errors": "Rough allowances for tied endings, a field in a slab, charge in r²SCAN's bands or a semimetal's gap on the k-mesh. They aren't statistical, and leave out the method's own error."}, "search": ["the learned potential PET-MAD, with D3's dispersion, relaxed 48 placings of 3 pairs of endings, and has a work of separation of 5.42 J/m² for this one", "Mo₃B₂ ends, before relaxing and in one cell of its face, in Mo, B at 0.4 Å, Mo at 1.0 Å, B at 1.7 Å", "Zr ends, before relaxing and in one cell of its face, in Zr, Zr at 0.4 Å, Zr at 2.5 Å, Zr at 2.9 Å"], "other_endings": ["in the same DFT with Mo₃B₂ ending in B, Mo at 0.4 Å, Mo at 1.3 Å, B at 1.7 Å, which ranks 0.05 J/m² behind: contact potential −0.67 eV and work of separation 5.44 J/m², with a bare work function of 4.67 eV for Mo₃B₂ and Zr–B nearest across (its joined cell's furthest atom, of Zr, moved 0.73 Å)", "in the same DFT with Mo₃B₂ ending in Mo, B at 0.7 Å, Mo at 1.0 Å, Mo at 2.0 Å, which ranks 0.34 J/m² behind: contact potential +0.16 eV and work of separation 5.13 J/m², with a bare work function of 3.84 eV for Mo₃B₂ and Zr–B nearest across (its joined cell's furthest atom, of Zr, moved 0.54 Å)", "another pair of endings ties with the first, in this ranking or in the potential's alone, so its values could have come first"], "bonding": "shortest distance across 2.51 Å (Zr–B, the film's atom first); contacts within 1.17 times their covalent radii and 0.7 Å of both atoms' shortest: Zr–B 10.6 per nm² at 2.51–2.54 Å, Zr–Mo 26.5 per nm² at 2.62–3.09 Å", "structure": {"cell_A": [[3.142, 0.0, 0.0], [0.0, 12.021, 0.0], [0.0, 0.0, 35.84]], "symbols": "Mo B Mo B Mo Mo B Mo B Mo Mo B Mo B Mo Mo B Mo B Mo Mo B Mo B Mo Mo B Mo B Mo Mo B Mo B Mo Mo B Mo B Mo Zr Zr Zr Zr Zr Zr Zr Zr Zr Zr Zr Zr Zr Zr Zr Zr Zr Zr Zr Zr", "substrate_atoms": 40, "positions_from_the_learned_potential_A": [[1.57, 0.92, 6.7], [3.14, 5.4, 7.05], [0.0, 3.01, 7.46], [0.0, 0.69, 8.28], [1.57, 4.94, 8.63], [1.57, 1.99, 9.46], [3.14, 3.67, 9.86], [0.0, 12.02, 10.57], [0.0, 2.33, 11.2], [1.57, 4.04, 11.58], [1.57, 1.04, 12.49], [0.0, 5.33, 12.88], [0.0, 3.0, 13.54], [0.0, 0.67, 14.22], [1.58, 4.99, 14.57], [1.58, 1.92, 15.48], [0.01, 3.67, 15.82], [3.13, 0.02, 16.62], [0.01, 2.37, 17.19], [1.6, 4.02, 17.37], [1.57, 6.93, 6.7], [3.14, 11.41, 7.05], [0.0, 9.02, 7.46], [0.0, 6.7, 8.28], [1.57, 10.95, 8.63], [1.57, 8.0, 9.46], [3.14, 9.68, 9.86], [0.0, 6.01, 10.57], [0.0, 8.34, 11.2], [1.57, 10.05, 11.58], [1.57, 7.05, 12.49], [3.14, 11.34, 12.88], [3.14, 9.01, 13.54], [0.0, 6.68, 14.22], [1.57, 11.0, 14.57], [1.57, 7.93, 15.48], [3.13, 9.68, 15.82], [0.02, 6.03, 16.62], [3.13, 8.37, 17.19], [1.54, 10.03, 17.37], [2.38, 3.84, 29.14], [2.36, 0.57, 28.86], [0.81, 2.45, 26.89], [0.79, 11.26, 26.48], [2.37, 1.06, 24.39], [0.79, 3.85, 24.03], [0.85, 11.72, 21.92], [2.3, 2.41, 21.66], [0.31, 4.24, 19.61], [1.56, 1.19, 18.79], [0.81, 9.85, 29.14], [0.79, 6.58, 28.86], [2.38, 8.46, 26.89], [2.36, 5.25, 26.48], [0.8, 7.07, 24.39], [2.36, 9.86, 24.03], [2.3, 5.71, 21.92], [0.84, 8.42, 21.66], [2.83, 10.26, 19.62], [1.58, 7.2, 18.79]], "relaxed_positions_A": [[1.57, 0.92, 6.7], [3.14, 5.4, 7.05], [0.0, 3.01, 7.46], [0.0, 0.69, 8.28], [1.57, 4.94, 8.63], [1.57, 1.99, 9.46], [3.14, 3.67, 9.86], [0.0, 12.02, 10.57], [0.0, 2.33, 11.2], [1.57, 4.04, 11.58], [1.57, 1.05, 12.48], [0.01, 5.33, 12.88], [0.0, 3.0, 13.54], [-0.0, 0.67, 14.22], [1.58, 5.0, 14.58], [1.57, 1.91, 15.47], [0.01, 3.67, 15.83], [3.13, 0.02, 16.64], [0.01, 2.34, 17.16], [1.6, 4.0, 17.4], [1.57, 6.93, 6.7], [3.14, 11.41, 7.05], [0.0, 9.02, 7.46], [0.0, 6.7, 8.28], [1.57, 10.95, 8.63], [1.57, 8.0, 9.46], [3.14, 9.68, 9.86], [0.0, 6.01, 10.57], [0.0, 8.34, 11.2], [1.57, 10.05, 11.58], [1.57, 7.06, 12.48], [3.14, 11.34, 12.88], [3.14, 9.01, 13.54], [0.0, 6.68, 14.22], [1.57, 11.01, 14.58], [1.57, 7.92, 15.47], [3.13, 9.68, 15.83], [0.01, 6.03, 16.64], [3.14, 8.36, 17.16], [1.54, 10.01, 17.4], [2.37, 3.83, 29.18], [2.36, 0.56, 28.9], [0.81, 2.44, 26.93], [0.79, 11.25, 26.52], [2.36, 1.05, 24.44], [0.79, 3.84, 24.07], [0.81, 11.73, 22.03], [2.24, 2.45, 21.65], [0.3, 4.38, 19.64], [1.55, 1.24, 18.79], [0.8, 9.84, 29.18], [0.79, 6.57, 28.9], [2.38, 8.45, 26.93], [2.36, 5.24, 26.52], [0.79, 7.06, 24.44], [2.36, 9.85, 24.07], [2.34, 5.72, 22.03], [0.91, 8.47, 21.65], [2.85, 10.39, 19.64], [1.59, 7.25, 18.79]], "largest_force_eV_per_A": 0.033}, "run_times": ["structure search with the learned potential PET-MAD and D3 (60 atoms): 193 s on 16 vCPUs (AMD EPYC).", "r²SCAN+rVV10 relaxation of a slab in our DFT code, 7 runs (20 to 60 atoms): 46 to 263 s each on 16 vCPUs (AMD EPYC, Intel Xeon).", "r²SCAN+rVV10 single point of a slab in our DFT code, 7 runs (20 to 60 atoms): 29 to 334 s each on 16 vCPUs (AMD EPYC, Intel Xeon)."]}